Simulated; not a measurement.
{"formula": "CuGaRhO4", "space_group": "Imma", "property": "altermagnetism and spin splitting", "method": {"name": "r²SCAN+U (U = 3 eV on Cu)", "program": "dft", "known_error": "Its classing of a given order agreed with a second analysis for all 137 antiferromagnets in our tests, so it is as sure as the calculated order and structure."}, "notes": ["In the calculated order, spins are opposed in all of the Cu–Cu pairs at 3.62 Å and in none at 3.67 Å. The real crystal's pattern can be another.", "The remaining notes are on the crystal's structure and ground state.", "In our tests on ten oxides and oxychlorides of divalent Cu, the gap in r²SCAN with a U missed measured ones by 0.4 eV on average, and was from 1.0 too narrow to 0.4 too wide.", "r²SCAN+U can choose the wrong magnetic order, or give one to a crystal that really has none.", "Where Cu is beyond divalent, the gap and the moments can be false: r²SCAN with a U gave both to LaCuO₃, whose films are paramagnetic metals (Wang et al., arXiv:2504.07369, 2025)."], "values": {"is_altermagnet": false, "largest_spin_moment_within_a_sphere_μB": 0.58}, "structure": {"cell": {"a": 5.753, "b": 5.969, "c": 8.684}, "sites": [["Cu", "4e", 0, 0.25, 0.6231], ["Ga", "4c", 0.25, 0.25, 0.25], ["Rh", "4a", 0, 0, 0], ["O", "8h", 0, 0.0244, 0.2353], ["O", "8i", 0.2378, 0.25, 0.0187]], "relaxed_in": "r²SCAN+U (U = 3 eV on Cu)", "starting_structure": "a calculated one from the Alexandria database"}, "ground_state": {"method": "r²SCAN+U", "program": "dft", "energy_above_hull_meV_per_atom": 31, "magnetic_order": "antiferromagnetic"}, "notes_on_the_results": {"notes": ["It isn't an altermagnet, since a translation takes one spin's atoms to the other's, which makes the two spins' bands the same at every k-point. None of the orders that were searched is one."]}}